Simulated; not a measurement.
{"material": "amorphous Zn₀.₆Al₀.₄O₁.₂ on Si₃Ge", "family": "amorphous insulators on silicon, germanium and other cubic channels", "design": {"channel": "Si3Ge", "host": "Zn", "guest": "Al", "share": 0.4, "nitrogen": 0}, "what": "one cell of amorphous Zn₀.₆Al₀.₄O₁.₂", "formula": "Al24Zn36O72", "method": "Quenched from the melt with the learned potential PET-MAD, which also gave the vibrations, and relaxed with its cell in r²SCAN (our DFT code). The gap with vibrations is from one snapshot, so its difference from the gap at rest is noisy. A gap is at Γ. It passes over one filled level for every 20 anions, and up to as many empty ones that are spread over fewer than ten atoms. The optical permittivity is from r²SCAN in VASP.", "check_against_measurements": {"summary": "This method failed its check, against internal photoemission from one group on 12 channels and photoemission from seven groups on silicon. Between channels, a change in the insulator's conduction edge over the channel's valence edge was 0.68 eV off (root mean square), where 0.5 was allowed and predicting no change gives 0.70. A change of insulator was 0.69 eV off for electrons, against 0.64, and 0.87 for holes, against 0.92. Without silica, both were about twice as far off as predicting no change. Against internal photoemission, the conduction edges of insulators other than silica lay 0.5 eV too low on silicon, on average, and 0.5 eV too high on germanium. Barriers for holes were 0.7 eV too high on average, and Al₂O₃'s and HfO₂'s on silicon 0.9 to 2.3 eV too high. Nine of the alloy channels weren't compared, SiGe among them. The channel's gap, which the barrier for electrons subtracts, is unchecked, as are the density, the permittivity and the bonds.", "properties": {}}, "caveats": ["By our own rule, a cell is partly crystallised if its cations' strongest Bragg peak is over half a perfect crystal's. Glassy ones have 0.15 to 0.4 of it, and some lie between.", "The hybrid's gaps of these glasses can miss those of real films by about 2 eV either way. Silica's is 9.9 eV against a measured 8.9 (Afanas'ev and Stesmans, 2000)."], "quench_ps": 15.0, "partly_crystallised": false, "density_g_cm3": 4.066, "optical_permittivity_zz": 3.143, "gap_ev": {"r2scan": 2.449, "hse06": 3.673, "dielectric_dependent_pbe0": 5.087, "dielectric_dependent_pbe0_with_vibrations": 4.803}, "cations": {"Al": {"anions_around": 4.292, "median_bond_angstrom": 1.771}, "Zn": {"anions_around": 3.861, "median_bond_angstrom": 1.98}}, "largest_force_left_ev_angstrom": 0.049, "structure_from_learned_potential": {"lattice_angstrom": [[11.956, 0.0, 0.0], [0.0, 11.956, 0.0], [0.0, 0.0, 11.956]], "sites_fractional": [["Zn", 0.0524, 0.3637, 0.951], ["O", 0.0123, 0.9904, 0.8429], ["Zn", 0.4089, 0.4285, 0.7576], ["Zn", 0.461, 0.7716, 0.7523], ["O", 0.5108, 0.8523, 0.4433], ["O", 0.5541, 0.5044, 0.7403], ["Al", 0.0324, 0.2217, 0.6038], ["O", 0.1327, 0.7961, 0.3429], ["O", 0.2566, 0.9265, 0.8337], ["O", 0.9424, 0.8574, 0.2297], ["Zn", 0.8026, 0.3573, 0.5359], ["Zn", 0.2163, 0.6544, 0.3324], ["Al", 0.9863, 0.8121, 0.1002], ["O", 0.6106, 0.6283, 0.4493], ["O", 0.0323, 0.669, 0.097], ["O", 0.7625, 0.0246, 0.5716], ["Zn", 0.0858, 0.049, 0.1164], ["Al", 0.3809, 0.6671, 0.976], ["O", 0.377, 0.1394, 0.8151], ["O", 0.3032, 0.0295, 0.4385], ["Zn", 0.942, 0.5982, 0.8176], ["Zn", 0.9014, 0.5768, 0.4392], ["Zn", 0.2305, 0.2174, 0.7994], ["O", 0.7128, 0.3485, 0.8149], ["Zn", 0.6776, 0.5241, 0.848], ["Zn", 0.133, 0.8883, 0.9165], ["Al", 0.233, 0.2723, 0.1439], ["O", 0.064, 0.049, 0.2848], ["O", 0.0797, 0.222, 0.8785], ["O", 0.5816, 0.242, 0.0148], ["Zn", 0.4282, 0.9939, 0.5348], ["Zn", 0.8133, 0.9765, 0.0731], ["O", 0.3505, 0.6831, 0.8337], ["O", 0.4331, 0.0694, 0.019], ["Zn", 0.8596, 0.3744, 0.2778], ["O", 0.1731, 0.2218, 0.6498], ["O", 0.5259, 0.0789, 0.622], ["O", 0.6935, 0.0519, 0.0007], ["O", 0.9323, 0.4471, 0.8916], ["Zn", 0.0467, 0.7295, 0.6272], ["O", 0.5602, 0.4805, 0.2136], ["O", 0.9592, 0.1084, 0.6566], ["O", 0.9719, 0.7032, 0.4951], ["O", 0.9476, 0.8697, 0.657], ["O", 0.5105, 0.8865, 0.8499], ["Zn", 0.0804, 0.4538, 0.618], ["Al", 0.8443, 0.9032, 0.5506], ["Zn", 0.1581, 0.413, 0.3561], ["O", 0.6789, 0.4972, 0.0106], ["O", 0.7878, 0.6393, 0.8026], ["Zn", 0.4015, 0.4719, 0.1684], ["Al", 0.7095, 0.2195, 0.9131], ["Al", 0.8564, 0.1952, 0.1425], ["O", 0.9201, 0.6575, 0.2987], ["Al", 0.5694, 0.0979, 0.0653], ["Al", 0.2472, 0.8815, 0.6963], ["Zn", 0.3792, 0.7706, 0.5028], ["O", 0.8449, 0.171, 0.8416], ["O", 0.2222, 0.1307, 0.1073], ["Zn", 0.8749, 0.3337, 0.7839], ["O", 0.8729, 0.8445, 0.0137], ["Zn", 0.4152, 0.2408, 0.9706], ["O", 0.3777, 0.8691, 0.632], ["O", 0.1688, 0.3763, 0.0563], ["O", 0.8027, 0.2753, 0.0247], ["Al", 0.6484, 0.1132, 0.5445], ["Al", 0.0283, 0.9874, 0.693], ["O", 0.6253, 0.1348, 0.8142], ["O", 0.3691, 0.6076, 0.2653], ["O", 0.6901, 0.461, 0.5932], ["Al", 0.1367, 0.6684, 0.9932], ["Al", 0.4999, 0.1619, 0.7391], ["O", 0.1213, 0.5383, 0.2713], ["Al", 0.613, 0.7622, 0.5048], ["Al", 0.9736, 0.1237, 0.9014], ["O", 0.2629, 0.7183, 0.0502], ["O", 0.9094, 0.4694, 0.1578], ["O", 0.0574, 0.7392, 0.8873], ["O", 0.3197, 0.3449, 0.8738], ["O", 0.8874, 0.4249, 0.4241], ["O", 0.9596, 0.2466, 0.2362], ["Zn", 0.7263, 0.7581, 0.7143], ["Zn", 0.7975, 0.0764, 0.7193], ["O", 0.9448, 0.1028, 0.0465], ["Zn", 0.8313, 0.4408, 0.0232], ["O", 0.745, 0.7974, 0.5507], ["Al", 0.2153, 0.6232, 0.7705], ["Al", 0.5742, 0.5566, 0.5901], ["O", 0.9182, 0.9143, 0.4248], ["Zn", 0.501, 0.5561, 0.3581], ["Zn", 0.5013, 0.9708, 0.322], ["Zn", 0.3932, 0.988, 0.8817], ["O", 0.497, 0.3011, 0.6992], ["Al", 0.2708, 0.4437, 0.9704], ["O", 0.288, 0.5183, 0.6923], ["O", 0.1832, 0.2763, 0.282], ["Al", 0.995, 0.5753, 0.2056], ["Al", 0.632, 0.3583, 0.6861], ["O", 0.5648, 0.0543, 0.2008], ["Al", 0.9289, 0.986, 0.2964], ["Zn", 0.3742, 0.7519, 0.1803], ["Al", 0.3082, 0.526, 0.5468], ["O", 0.1579, 0.9767, 0.6292], ["O", 0.491, 0.7155, 0.0639], ["O", 0.1907, 0.7484, 0.6897], ["O", 0.1915, 0.4442, 0.5048], ["Zn", 0.6755, 0.1372, 0.2895], ["Zn", 0.2193, 0.9271, 0.3466], ["O", 0.7368, 0.2711, 0.2273], ["Zn", 0.8995, 0.8536, 0.8562], ["O", 0.8227, 0.0606, 0.2235], ["O", 0.5661, 0.7078, 0.641], ["O", 0.3588, 0.9046, 0.2415], ["O", 0.0646, 0.5792, 0.7135], ["O", 0.2826, 0.6557, 0.4819], ["Zn", 0.3361, 0.0222, 0.1371], ["O", 0.7656, 0.9075, 0.782], ["O", 0.3696, 0.3188, 0.1196], ["O", 0.0612, 0.1969, 0.4658], ["Al", 0.0658, 0.1936, 0.3191], ["O", 0.1024, 0.8977, 0.0704], ["O", 0.5966, 0.0843, 0.4133], ["Al", 0.9828, 0.7795, 0.3626], ["Zn", 0.2086, 0.1116, 0.5359], ["Zn", 0.6412, 0.9693, 0.8622], ["O", 0.7002, 0.2442, 0.5962], ["O", 0.4505, 0.5007, 0.5195], ["Zn", 0.5851, 0.5941, 0.0933], ["Zn", 0.6345, 0.3585, 0.1254], ["O", 0.9562, 0.3449, 0.6414], ["O", 0.1819, 0.5509, 0.9101], ["O", 0.3874, 0.5222, 0.0096]]}, "structure_after_r2scan": {"lattice_angstrom": [[11.721, 0.102, -0.148], [0.102, 11.806, 0.047], [-0.148, 0.047, 12.26]], "sites_fractional": [["Zn", 0.0492, 0.3508, 0.9571], ["O", 0.01, 0.9843, 0.8465], ["Zn", 0.4128, 0.4241, 0.7621], ["Zn", 0.4698, 0.7655, 0.7537], ["O", 0.504, 0.8565, 0.4482], ["O", 0.5548, 0.5043, 0.7344], ["Al", 0.0203, 0.2204, 0.6014], ["O", 0.1358, 0.7978, 0.345], ["O", 0.2629, 0.9089, 0.8461], ["O", 0.942, 0.857, 0.2318], ["Zn", 0.8031, 0.36, 0.5343], ["Zn", 0.2201, 0.655, 0.3351], ["Al", 0.9814, 0.8094, 0.1053], ["O", 0.6155, 0.6312, 0.4483], ["O", 0.033, 0.6664, 0.0962], ["O", 0.7644, 0.0251, 0.5722], ["Zn", 0.0899, 0.0488, 0.1219], ["Al", 0.3791, 0.6701, 0.9723], ["O", 0.366, 0.1227, 0.7837], ["O", 0.2969, 0.0318, 0.4468], ["Zn", 0.9501, 0.5911, 0.8105], ["Zn", 0.9022, 0.5734, 0.4342], ["Zn", 0.227, 0.2106, 0.798], ["O", 0.7119, 0.3481, 0.8126], ["Zn", 0.6796, 0.5268, 0.8422], ["Zn", 0.1349, 0.8904, 0.9256], ["Al", 0.2341, 0.2777, 0.1527], ["O", 0.0676, 0.0463, 0.2877], ["O", 0.0833, 0.2119, 0.884], ["O", 0.5817, 0.2498, 0.011], ["Zn", 0.4241, 0.9901, 0.5422], ["Zn", 0.8101, 0.9744, 0.0795], ["O", 0.3603, 0.6701, 0.8301], ["O", 0.4285, 0.0825, 0.007], ["Zn", 0.8565, 0.3765, 0.2733], ["O", 0.1631, 0.2408, 0.651], ["O", 0.5297, 0.0792, 0.6155], ["O", 0.6902, 0.0526, 0.0034], ["O", 0.9343, 0.4429, 0.8904], ["Zn", 0.0491, 0.7215, 0.6212], ["O", 0.5656, 0.4916, 0.209], ["O", 0.9563, 0.1074, 0.6621], ["O", 0.9736, 0.6999, 0.4896], ["O", 0.9534, 0.8685, 0.6486], ["O", 0.516, 0.879, 0.8534], ["Zn", 0.1056, 0.4289, 0.6326], ["Al", 0.8491, 0.9045, 0.5457], ["Zn", 0.1576, 0.4132, 0.3615], ["O", 0.677, 0.5039, 0.0034], ["O", 0.793, 0.6407, 0.8001], ["Zn", 0.4002, 0.4813, 0.1706], ["Al", 0.709, 0.2217, 0.91], ["Al", 0.8551, 0.1963, 0.1398], ["O", 0.9239, 0.6543, 0.2957], ["Al", 0.5667, 0.1049, 0.0619], ["Al", 0.2497, 0.8802, 0.7081], ["Zn", 0.3741, 0.7708, 0.5114], ["O", 0.8435, 0.1678, 0.8431], ["O", 0.2242, 0.1353, 0.1156], ["Zn", 0.8765, 0.3308, 0.7813], ["O", 0.8597, 0.837, 0.024], ["Zn", 0.4133, 0.2561, 0.9857], ["O", 0.3775, 0.8655, 0.6391], ["O", 0.1701, 0.3787, 0.0572], ["O", 0.8045, 0.2765, 0.0213], ["Al", 0.6493, 0.1153, 0.5391], ["Al", 0.0266, 0.9842, 0.701], ["O", 0.6223, 0.1319, 0.8152], ["O", 0.3709, 0.6182, 0.2641], ["O", 0.6961, 0.4642, 0.5972], ["Al", 0.128, 0.6683, 0.9871], ["Al", 0.4977, 0.1572, 0.7321], ["O", 0.1288, 0.5357, 0.2684], ["Al", 0.6129, 0.7651, 0.5051], ["Al", 0.9722, 0.117, 0.9061], ["O", 0.2568, 0.7249, 0.037], ["O", 0.9093, 0.4684, 0.1542], ["O", 0.0384, 0.7386, 0.8883], ["O", 0.3205, 0.3433, 0.8784], ["O", 0.8821, 0.421, 0.4176], ["O", 0.9589, 0.2443, 0.2358], ["Zn", 0.7372, 0.7613, 0.7082], ["Zn", 0.7947, 0.0706, 0.7217], ["O", 0.9449, 0.1013, 0.0486], ["Zn", 0.8328, 0.4444, 0.018], ["O", 0.7476, 0.7994, 0.551], ["Al", 0.2208, 0.6167, 0.7662], ["Al", 0.5769, 0.5582, 0.5863], ["O", 0.9164, 0.9143, 0.4201], ["Zn", 0.5077, 0.5621, 0.3536], ["Zn", 0.4959, 0.9779, 0.328], ["Zn", 0.3979, 0.9891, 0.8776], ["O", 0.496, 0.2992, 0.6968], ["Al", 0.2669, 0.4464, 0.9686], ["O", 0.2903, 0.5098, 0.6877], ["O", 0.1833, 0.2757, 0.2868], ["Al", 0.9983, 0.5727, 0.2033], ["Al", 0.6322, 0.3591, 0.6834], ["O", 0.5439, 0.0679, 0.1968], ["Al", 0.9276, 0.9862, 0.2957], ["Zn", 0.3675, 0.7612, 0.1725], ["Al", 0.3129, 0.5203, 0.545], ["O", 0.1631, 0.9871, 0.6488], ["O", 0.4863, 0.7237, 0.062], ["O", 0.1884, 0.7478, 0.6977], ["O", 0.1983, 0.4353, 0.5044], ["Zn", 0.667, 0.1456, 0.2835], ["Zn", 0.2151, 0.9363, 0.3438], ["O", 0.7333, 0.2737, 0.2177], ["Zn", 0.8968, 0.836, 0.8713], ["O", 0.8186, 0.0619, 0.2206], ["O", 0.5658, 0.7077, 0.635], ["O", 0.3562, 0.9124, 0.242], ["O", 0.0712, 0.5686, 0.7087], ["O", 0.2797, 0.6535, 0.4862], ["Zn", 0.3542, 0.0364, 0.1402], ["O", 0.7725, 0.9054, 0.7869], ["O", 0.3742, 0.3216, 0.1345], ["O", 0.0545, 0.1919, 0.4654], ["Al", 0.0664, 0.1926, 0.3245], ["O", 0.0947, 0.8971, 0.0719], ["O", 0.6006, 0.0863, 0.4069], ["Al", 0.9847, 0.7772, 0.3617], ["Zn", 0.2066, 0.1156, 0.5467], ["Zn", 0.6463, 0.9655, 0.8674], ["O", 0.6978, 0.2466, 0.5922], ["O", 0.4562, 0.4992, 0.5133], ["Zn", 0.5887, 0.6035, 0.0896], ["Zn", 0.6337, 0.3685, 0.1178], ["O", 0.9482, 0.3458, 0.6401], ["O", 0.1796, 0.5542, 0.9041], ["O", 0.3832, 0.524, 0.0143]]}, "run_times": ["r²SCAN and HSE06 on the channel's crystal in our DFT code (8 atoms): 120 s on 16 vCPUs (Intel Xeon).", "melt, quench and vibrations of the glass with PET-MAD, 6 runs (132 atoms): 1,769 to 4,527 s each on 4 vCPUs (AMD EPYC, Intel Xeon).", "r²SCAN relaxation of the glass in our DFT code, 6 runs (132 atoms): 262 to 813 s each on 16 vCPUs (Intel Xeon).", "levels of the glass in our DFT code, once with HSE06 and twice with dielectric-dependent PBE0, 6 runs (132 atoms): 365 to 1,210 s each on 16 vCPUs (AMD EPYC, Intel Xeon).", "melt and quench of the insulator on the channel with PET-MAD, 10 runs (258 atoms): 641 to 1,588 s each on 16 vCPUs (AMD EPYC, Intel Xeon).", "r²SCAN relaxation of the stack in our DFT code, 10 runs (258 atoms): 166 to 544 s each on 16 vCPUs (AMD EPYC, Intel Xeon)."]}